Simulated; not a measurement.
{"formula": "La6FeTe2", "space_group": "P-62m", "property": "plasma frequency and Fermi velocity", "method": {"name": "r²SCAN+rVV10", "program": "The DFT code and BoltzTraP2 26.3.1", "known_error": "In our tests on 28 metals, its plasma frequencies missed the measured ones by 13% in the median and were mostly too high, most of all in the magnets Fe and FeSn, at 1.7 and 2.6 times the measured."}, "notes": ["BoltzTraP2 interpolated the bands from 1240 irreducible k-points. The sums over the Fermi surface are at 300 K, without spin–orbit coupling, averaged over magnetic domains. The plasma frequency is Drude's, unscreened. All electrons are taken to have one mean free path λ, which isn't calculated. Correlations that make electrons heavier are left out.", "These are the figures of the magnetic order that is given, and can change much with that order.", "The remaining notes are on the crystal's structure and ground state.", "r²SCAN+rVV10 can give a metal moments that are too large, or that the real one lacks, and can choose the wrong order.", "r²SCAN puts the magnetic metals Cr, Fe and Co too low in energy beside many of their compounds, so this crystal's energy above the hull may be too high."], "caution": "The crystal's structure or ground state is in some doubt; see the notes after the results.", "structure": {"cell": {"a": 8.794, "c": 4.137}, "sites": [["La", "3f", 0.417, 0, 0], ["La", "3g", 0.7613, 0, 0.5], ["Fe", "1a", 0, 0, 0], ["Te", "2d", "1/3", "2/3", 0.5]], "relaxed_in": "r²SCAN+rVV10", "starting_structure": "a calculated one from the Alexandria database"}, "values": {"plasma_frequency_eV": 1.37, "rms_fermi_velocity_1e5_m_per_s": 1.56, "resistivity_times_mean_free_path_1e-16_ohm_m2": 44.8, "lowest_plasma_frequency_eV": 1.12, "highest_plasma_frequency_eV": 1.76, "resistivity_times_mean_free_path_along_best_axis_1e-16_ohm_m2": 29.6, "resistivity_times_mean_free_path_along_worst_axis_1e-16_ohm_m2": 60.3}, "ground_state": {"method": "r²SCAN+rVV10", "program": "dft", "energy_above_hull_meV_per_atom": 75, "magnetic_order": "antiferromagnetic"}, "notes_on_the_results": {"notes": ["The plasma frequency is 1.12 eV in the ab plane and 1.76 along c, with a root mean square of 1.37. On their own k-mesh, these sums have 0.90 states per eV and atom at the Fermi level.", "The resistivity times λ is 60.3 × 10⁻¹⁶ Ω m² in the ab plane and 29.6 along c, with a harmonic mean of 44.8.", "The remaining notes are on the crystal's structure and ground state.", "A non-collinear magnetic order, of which none was calculated, is likely to be lower.", "In its magnetic order, a distortion strains the crystal by up to 0.4%, which is averaged out in the structure that is given."]}, "run_times": {"this_property": ["r²SCAN+rVV10 single point with band energies, 11 runs (18 atoms, 180 k-points, spin-polarised): from 2.4 min (bands at 40 k-points) to 5.7 min (bands at 320 k-points) on 16 vCPUs (AMD EPYC), summing to 51 min.", "BoltzTraP2, band interpolation and Boltzmann transport, 5 runs (18 atoms, 28 bands): from 4 s (40 irreducible k-points) to 19 s (1,240 irreducible k-points) on 4 vCPUs (AMD EPYC), summing to 38 s.", "Together these used 14 vCPU-hours."]}}